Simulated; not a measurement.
{"formula": "Zr2InN", "space_group": "Cmcm", "property": "Bader charges", "method": {"name": "r²SCAN, with Bader's analysis of the density", "program": "our DFT code", "known_error": "In our tests on over 100 crystals, our DFT code's and VASP's mean charges of an element differed by 0.01 e in the median, and by about 0.3 e at most, in perchlorates, where our DFT code's match a calculation with all the electrons."}, "notes": ["Sites are numbered by element in the order of the structure's list, and are given only where an element's atoms differ by 0.05 e or more.", "A Bader charge is not an oxidation state: in a salt it's usually smaller, and in an alloy it also counts how the atoms share the space.", "Our own script averages the atoms' charges, and gives any maximum of the density on a bond between two like atoms of a non-metal or metalloid to those atoms.", "Electrons between the atoms, as in an electride, count as an atom's unless the density has a maximum there."], "caution": "The crystal's structure or ground state is in some doubt; see the notes after the results.", "values": {"mean_charges_e": {"Zr": 1.4, "In": -0.83, "N": -1.96}, "charges_of_unlike_sites_e": {"Zr1": 1.3, "Zr2": 1.5}, "mean_basin_volumes_Å3": {"Zr": 15.4, "In": 25.7, "N": 12.4}}, "structure": {"cell": {"a": 3.26, "b": 18.233, "c": 4.639}, "sites": [["Zr", "4c", 0, 0.1165, 0.25], ["Zr", "4c", 0, 0.2877, 0.25], ["In", "4c", 0, 0.4537, 0.25], ["N", "4c", 0, 0.7032, 0.25]], "relaxed_in": "r²SCAN", "starting_structure": "a calculated one from the Alexandria database"}, "ground_state": {"method": "r²SCAN", "program": "our DFT code", "energy_above_hull_meV_per_atom": 79, "magnetic_order": "none"}, "notes_on_the_results": {"notes": ["The remaining notes are on the crystal's structure and ground state.", "The crystal lies 79 meV per atom above another structure of this formula, one from the Materials Project in space group P6_3/mmc."]}, "run_times": {"this_property": ["Our DFT code, r²SCAN single point with Bader charges (8 atoms, 640 k-points): 29 s on 4 vCPUs (AMD EPYC)."]}}